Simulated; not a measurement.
{"formula": "Ag2Ga3Al", "space_group": "C2/m", "property": "orbital make-up of the electronic states", "method": {"name": "r²SCAN, with Löwdin's projections of the states", "program": "our DFT code", "known_error": "In our tests on 61 crystals, our DFT code and VASP agreed within 0.05 eV on a centre and 1 point on a share nine times in ten, but another choice of orbitals often changes a share by 10 to 60% of itself, and typically moves a centre by 0.1 eV, or by 0.3 for an early metal's d and 0.7 for a metal's p."}, "notes": ["Our DFT code projects the states on free atoms' orbitals, made orthogonal by Löwdin's method, and our own script averages over energy, so counts and shares are approximate.", "A shell's centre is the mean energy of the middle 80% of its filled states, over all its element's atoms, and its marks are the means around their 10% and 90% points. Its count includes its share of the bonds, so a formally empty shell has one too.", "Energies are from the Fermi level, and states are counted down to −12 eV, or −17 for Ga 4s, Ga 4p and Al 3p. A shell may have gaps between its marks, so its centre is a mean and needn't be a level. Weight in a distant band can pull a mark far out, and the centre too.", "Densities of states are of both spins, and are converged to about 5%, except beside narrow peaks and in dips. Those at the Fermi level are averaged over about 0.1 eV, so beside a steep edge they take in its tail.", "The rest of the states lies in shells that aren't named, such as most elements' outer s, or in no orbital, as between the atoms. Most metals' empty p shells aren't projected on, so their neighbours' counts and shares take in part of that weight."], "structure": {"cell": {"a": 19.853, "b": 3.373, "c": 6.651, "beta": 104.65}, "sites": [["Ag", "4i", 0.0743, 0, -0.001], ["Ag", "4i", 0.3081, 0, 1.0036], ["Ga", "4i", 0.0313, 0, 0.3441], ["Ga", "4i", 0.2523, 0, 0.3328], ["Ga", "4i", 0.4145, 0, 0.3348], ["Al", "4i", 0.3596, 0, 0.6652]], "relaxed_in": "r²SCAN", "starting_structure": "a calculated one from the Alexandria database"}, "values": {"filled_shells": {"Ag 4d": {"electrons_per_atom": 9.8, "centre_eV": -5.5, "lower_mark_eV": -6.7, "upper_mark_eV": -4.2}, "Ga 4s": {"electrons_per_atom": 1.2, "centre_eV": -6.17, "lower_mark_eV": -10.3, "upper_mark_eV": -1.4}, "Ga 4p": {"electrons_per_atom": 2.1, "centre_eV": -4.04, "lower_mark_eV": -8.7, "upper_mark_eV": -0.8}, "Al 3p": {"electrons_per_atom": 2.1, "centre_eV": -4.45, "lower_mark_eV": -8.9, "upper_mark_eV": -0.9}}, "states_at_the_fermi_level_per_eV_per_atom": 0.25, "mean_states_per_eV_per_atom_in_ranges_from_the_fermi_level": {"−1.5 to 0 eV": 0.28, "−0.3 to 0 eV": 0.24, "0 to 0.3 eV": 0.3, "0 to 1.5 eV": 0.35}, "shares_at_the_fermi_level_percent": {"Ga 4p": 45, "Ga 4s": 17, "Al 3p": 15, "Ag 4d": 6, "the rest": 17}, "states_at_the_fermi_level_per_eV_per_atom_of_its_element": {"Ag 4d": 0.045, "Ga 4s": 0.084, "Ga 4p": 0.22, "Al 3p": 0.22}}, "ground_state": {"method": "r²SCAN", "program": "our DFT code", "energy_above_hull_meV_per_atom": 100, "magnetic_order": "none"}, "notes_on_the_results": {"notes": ["Within 1.5 eV of the Fermi level the density of states, per eV and atom and averaged over about 0.1 eV, is highest (0.39) at +1.25 eV. Within 1.5 eV of the Fermi level it is lowest (0.24) at −0.10 eV."]}, "run_times": {"this_property": ["Our DFT code, r²SCAN single point with density of states (12 atoms, 726 k-points, 4,000-point k-mesh for the density of states): 3.3 min on 16 vCPUs (Intel Xeon)."]}}